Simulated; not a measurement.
{"step": "Ir(acac)(CO)2* + O* → Ir(CO)2* + CH3C(O)2CHC(CH3)O*", "covered_by": "O*, 12 in the cell, or 7.4 a nm²", "abbreviations": {"acac": "acetylacetonate, C5H7O2"}, "face": "Ir(111)", "about": "Part of a network of reactions for the thermal atomic layer deposition of Ir on itself. The slab was cut from the crystal at rev-vdW-DF2's lattice (a = 3.859 Å), and is 11.1 Å thick, with its lowest 67% of atoms held. In rev-vdW-DF2's tests of this slab with Cl, CO and an adatom, a finer k-mesh than the energies' moved an energy of adsorption by up to 0.02 eV (1.0%), a wider cell (where the site was the same) by 0.05 eV (2.3%), and more held layers by 0.06 eV (2.9%), where the percentages are of those energies' mean size.", "method": "Plane-wave PAW DFT in our DFT code. rev-vdW-DF2 made the structures and vibrations, from starts that learned potentials proposed, and r²SCAN+rVV10, optB88-vdW and RPBE are single points on those structures. optB88-vdW is close kin to rev-vdW-DF2, so their agreement shows little. RPBE has no dispersion, so it binds large fragments too weakly, to the slab and to each other. A star marks what is adsorbed. Energies are electronic, with no zero-point energy unless they say so. PET-MAD ran with D3 dispersion. The slab is Ir150, with its lowest 100 atoms held, in a cell of 1.61 nm² by 30 Å, with a dipole correction. Its k-mesh is 2×2 shifted for structures and 3×3 shifted for energies, which are extrapolated from a Gaussian smearing of 0.2 eV. Each energy had a search for lower electronic states. rev-vdW-DF2's also tested for a magnet, and the other methods have spin only where it found one. In a bond or a structure the slab's atoms are marked (s) and the layer's (l), and z is from the slab's highest atom under the layer alone. Atoms count as bonded within 1.22 times the sum of their covalent radii plus 0.1 Å, and hollows of different stacking aren't told apart. Wavenumbers are with the slab held still, so by the reduced mass the stretch of a bond to one of its atoms is too low, by up to about half where that atom is much the lighter. The layer is held still too, so the stretch of a heavy atom's bond to one of its light atoms can be several times too low. The layer's copies are spectators, and whatever the equation names is added to them. Every structure has that same count, which stay whole on the slab but are arranged anew, and its energy is taken against the layer alone, as its own search arranged it, which needn't be the lowest way. What is added can squeeze the spectators into the rest of a small cell, which can cost more than on a wide face at this coverage. Only a metal atom that is added, bare or in a complex, may bond to spectators, and not if one of its ligands is their like. Any other bond to one counts as another species, and so as another step. Whether such a layer would form, or last at a process's temperature, isn't tested here. Each reactant and product is at its lowest found, in a cell of its own with the whole layer. But Ir(acac)(CO)2* was sought by landing the free molecule, so a lower form may lie behind a barrier. A path may pass through such a form, and the values still count from the given one.", "the_layer_alone_in_rev-vdW-DF2": {"copies_by_their_bonds": {"O to 3 Ir": 12}}, "search": "The learned potential PET-MAD began 64 scans, and refined the lowest. Another search began from a low pose of Ir(acac)(CO)2* that DFT had relaxed. DFT tried only the lowest few paths, and a lower one may exist. Moves between sites, of the spectators too, are taken to be faster than the step.", "known_errors": ["Against 15 barriers of small molecules on Ru, Rh, Ir and NiAl, derived from measurements (three are those of functionals that match molecular beams, one of them RPBE), the mean absolute error was 0.41 eV (46% of the mean size) in rev-vdW-DF2, 0.50 (55%) in r²SCAN+rVV10, 0.35 (39%) in optB88-vdW and 0.16 (18%) in RPBE. On average rev-vdW-DF2 put the 7 from the gas 0.56 eV (77%) too low, the 5 splittings on the surface 0.29 eV (31%) too low and the 3 recombinations 0.28 eV (22%) too high. In rev-vdW-DF2, 29 differences between them of over 0.2 eV (0.87 on average) were 58% off, and 86% had the right sign. So rev-vdW-DF2 missed our pass mark (0.2 eV and 25%, with differences under 50% off and 85% right in sign). RPBE met it. Trends between faces are barely tested. No measured case had a halogen, a precursor or a large ligand, or was on Mo or a silicide.", "In all 26 whole reactions that were checked against tabulated enthalpies (of metal halides, carbonyls and RuO₄), all four methods put the way from the gaseous precursor to the film too far uphill, by a mean 1.6 to 1.9 eV a molecule (47% to 57% of the mean size). Their spread doesn't show this error, and how it's shared among the steps is unknown.", "That check is of clean faces. Among spectators only two values were checked, water's binding among O on Ru and CO's barrier to burning among O on Rh (with 0.44 of a layer, against the measured 0.5), and the mean absolute error was 0.18 eV (20% of the mean size) in rev-vdW-DF2, 0.33 (37%) in r²SCAN+rVV10, 0.18 (21%) in optB88-vdW and 0.27 (30%) in RPBE. These are too few for a pass.", "A lower arrangement may exist. A fragment that is no step's reactant has seldom had such a start.", "Of 161 random states and tops on covered faces, a search twice as long from another seed found one lower by over 0.1 eV for 29 (18%), by 1.12 eV at most, and only a higher one for 25. It found one for 1 of the 2 that had none.", "In 14 random cases with no spin in the narrower cells, VASP's r²SCAN+rVV10 gave the saddles' heights over their two ends within 0.008 eV of this program's on average (1.0% of their mean size), and 0.04 eV at worst."], "outcome": "The top is a saddle that was converged on DFT's forces, with a negative curvature along its mode. DFT relaxations from its two sides gave the structures before and after it. Those could stop at 0.05 eV/Å, so either may be a shelf and no true minimum. It's the highest point of a path of several stages, not all of which DFT followed.", "top_above_the_reactants_eV": {"covered": {"rev-vdW-DF2": 2.72, "r²SCAN+rVV10": 2.81, "optB88-vdW": 2.72, "RPBE": 3.09, "range": "0.37 eV, 13% of their mean size (0.09 eV without RPBE)"}}, "rates": {"about": "By transition-state theory, at kT/h over the highest in free energy of the top and the two sides, with no tunnelling, diffusion or count of equivalent paths. Where two fragments meet, a constant is per site, and is to be multiplied by both coverages. The adsorbate's atoms vibrate harmonically on a rigid slab, with imaginary modes and those under 50 cm⁻¹ raised to that, which understates the entropy of what is loosely bound. They leave out the layer's own vibrations and the entropy of its arrangements. The products apart have no energy here, so no rise to them is counted.", "°C": [200, 300, 400], "forward": {"rev-vdW-DF2_zero_point_change_to_the_top_eV": -0.06, "rev-vdW-DF2_prefactor_over_the_top_at_300_°C_per_s": "1.3e+12", "log10_rate_constant_per_s": {"rev-vdW-DF2": [-16.3, -11.3, -7.8], "r²SCAN+rVV10": [-17.2, -12.1, -8.4], "optB88-vdW": [-16.3, -11.3, -7.8], "RPBE": [-20.3, -14.6, -10.6], "range": [4.0, 3.3, 2.8], "range_without_RPBE": [0.9, 0.8, 0.6]}}}, "in_rev-vdW-DF2": {"apart": {"Ir(acac)(CO)2*": "Ir to 3 Ir; C to 1 Ir (×2)", "O*": "O to 3 Ir"}, "along_the_path": {"before": {"eV_against_the_top_on_the_structures_mesh": -1.43, "parting_Ir1–O15_Å": 2.13, "forming_C10–O20_Å": 1.38, "bonded": "Ir to 3 Ir; O to 1 Ir (×3); C to 1 Ir"}, "top": {"eV_against_the_top_on_the_structures_mesh": 0.0, "parting_Ir1–O15_Å": 2.33, "forming_C10–O20_Å": 1.42, "bonded": "Ir to 2 Ir; O to 1 Ir (×3); C to 1 Ir"}, "after": {"eV_against_the_top_on_the_structures_mesh": -0.76, "parting_Ir1–O15_Å": 3.33, "forming_C10–O20_Å": 1.43, "bonded": "Ir to 3 Ir; O to 1 Ir (×3); Ir to a spectator's O"}}, "at_the_top": {"bonds_to_the_slab_Å": {"Ir1–Ir(s)": [2.65, 2.67], "O7–Ir(s)": [2.03], "O15–Ir(s)": [2.02], "C16–Ir(s)": [2.11], "O20–Ir(s)": [1.99]}, "own_bonds_Å": {"C2–C6": 1.5, "C6–O7": 1.31, "C6–C8": 1.37, "C8–C10": 1.49, "C10–C11": 1.53, "Ir1–O15": 2.33, "C10–O15": 1.48, "Ir1–C16": 1.91, "C16–O17": 1.19, "Ir1–C18": 1.86, "C18–O19": 1.16, "C10–O20": 1.42}, "bader_charge_e": -0.86, "bader_charges_e": {"Ir1": 0.54, "C2": 0.03, "C6": 0.66, "O7": -1.05, "C8": -0.02, "C10": 0.86, "C11": 0.03, "O15": -0.89, "C16": 0.84, "O17": -1.08, "C18": 0.94, "O19": -1.08, "O20": -0.89}, "work_function_eV": {"the_layer_alone": 6.26, "with_it": 5.75}, "wavenumbers_cm-1": "46i 38 52 68 81 91 103 116 125 136 164 174 185 206 212 228 256 298 326 357 361 405 416 442 466 499 504 529 543 556 564 621 646 736 817 892 963 1008 1011 1015 1044 1161 1202 1324 1347 1347 1413 1420 1423 1429 1498 1775 1987 2951 2960 3011 3030 3051 3080 3100", "to_the_nearest_spectators_Å": ["H13–O(l) 2.30", "H13–O(l) 2.56", "Ir1–O(l) 2.82"], "structure_Å": "Ir1 0.00 0.00 2.14; C2 3.83 2.53 4.08; H3 3.02 3.27 3.98; H4 3.88 2.18 5.12; H5 4.78 3.04 3.82; C6 3.60 1.40 3.12; O7 3.55 1.82 1.88; C8 3.44 0.11 3.56; H9 3.50 -0.05 4.64; C10 3.31 -1.11 2.72; C11 3.22 -2.36 3.59; H12 4.13 -2.44 4.21; H13 3.14 -3.26 2.97; H14 2.34 -2.28 4.24; O15 2.06 -1.07 1.93; C16 0.66 1.79 2.01; O17 0.88 2.75 2.67; C18 -0.80 -0.13 3.82; O19 -1.34 -0.14 4.84; O20 4.48 -1.21 1.92; Ir(s) 0.75 1.34 -0.05; Ir(s) -0.66 -1.12 -0.17; Ir(s) 3.43 1.29 -0.07; Ir(s) 2.07 -1.11 -0.09; Ir(s) 4.78 -1.08 -0.04; O(l) 2.07 -4.31 1.22; O(l) 4.76 -4.21 1.23; O(l) -2.00 -1.79 1.27"}}, "notes": ["Some of the clean face's values are from a cell of another width.", "The clean face's top is no saddle.", "The two faces' tops are bound in unlike ways, so their difference includes a change of path."], "doubts": ["Some of these results are doubtful; see the notes after them."], "notes_on_the_results": {"doubts": ["The new bond has already formed in the minimum before this top. DFT didn't follow the way there, so the barrier may be too low."]}, "run_times": ["a search for a fragment's layers with the learned potential PET-MAD (179 atoms): 2,130 s on 16 vCPUs (AMD EPYC).", "anneals by molecular dynamics, and relaxations with a learned potential, and not DFT (162 atoms): 146 s on one shared H100.", "relaxations with a learned potential, and not DFT (162 atoms): 1 s on one shared H100.", "rev-vdW-DF2 relaxation of a slab in our DFT code, 4 runs (162 atoms): 179 to 242 s each on 16 vCPUs (AMD EPYC).", "a run of our DFT code that needed more memory, 3 runs (162 to 182 atoms): 199 to 470 s each on 16 vCPUs (AMD EPYC, Intel Xeon).", "rev-vdW-DF2 single point on a slab in our DFT code, with a search for lower electronic states, 3 runs (162 to 182 atoms): 805 to 1,369 s each on 32 vCPUs (Intel Xeon).", "a search for a fragment's poses with the learned potential PET-MAD (169 atoms): 3,458 s on 16 vCPUs (AMD EPYC).", "a search for a step's saddles with the learned potential PET-MAD, 3 runs (170 to 182 atoms): 7,894 to 10,090 s each on 16 vCPUs (AMD EPYC).", "a search for a fragment's poses among spectators with the learned potential PET-MAD (181 atoms): 2,029 s on 16 vCPUs (Intel Xeon).", "rev-vdW-DF2 search for a saddle and its ends in our DFT code, with the learned potential PET-MAD choosing the steps, 2 runs (182 atoms): 2,458 to 19,749 s each on 16 vCPUs (AMD EPYC).", "r²SCAN+rVV10 single point on a slab in our DFT code, with a search for lower electronic states, 2 runs (162 to 182 atoms): 582 to 1,712 s each on 16 vCPUs (AMD EPYC, Intel Xeon).", "optB88-vdW single point on a slab in our DFT code, with a search for lower electronic states, 2 runs (162 to 182 atoms): 315 to 393 s each on 16 vCPUs (AMD EPYC, Intel Xeon).", "RPBE single point on a slab in our DFT code, with a search for lower electronic states, 2 runs (162 to 182 atoms): 204 to 252 s each on 16 vCPUs (AMD EPYC, Intel Xeon).", "rev-vdW-DF2 single point on a slab in our DFT code, with a search for lower electronic states (162 atoms): 308 s on 16 vCPUs (Intel Xeon).", "rev-vdW-DF2 force constants of an adsorbate by finite differences in our DFT code, 4 runs (182 atoms): 2,016 to 3,163 s each on 16 vCPUs (AMD EPYC, Intel Xeon)."]}